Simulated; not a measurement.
{"formula": "BaHgUBr6", "space_group": "P-31c", "property": "orbital make-up of the electronic states", "method": {"name": "r²SCAN+rVV10, with Löwdin's projections of the states", "program": "our DFT code", "known_error": "In our tests on 61 crystals, our DFT code and VASP agreed within 0.05 eV on a centre and 1 point on a share nine times in ten, but another choice of orbitals often changes a share by 10 to 60% of itself, and typically moves a centre by 0.1 eV, or by 0.3 for an early metal's d and 0.7 for a metal's p."}, "notes": ["Our DFT code projects the states on free atoms' orbitals, made orthogonal by Löwdin's method, and our own script averages over energy, so counts and shares are approximate.", "A shell's centre is the mean energy of the middle 80% of its filled states, over all its element's atoms, and its marks are the means around their 10% and 90% points. Its count includes its share of the bonds, so a formally empty shell has one too.", "Energies are from the valence-band top, and states are counted down to −12 eV, or −17 for Ba 5p, Hg 5d, U 6d and Br 4p. A shell may have gaps between its marks, so its centre is a mean and needn't be a level. Weight in a distant band can pull a mark far out, and the centre too.", "In reality the 5f states of U are much changed by spin–orbit coupling and by correlation, which are left out, so their figures are only a rough guide.", "The shares of the highest filled and the lowest empty state are means over any states that are degenerate with them. Those within 0.3 eV can differ, since a flatter band nearby can outweigh that state.", "The empty d shell of Ba is projected on for the shares, and not for the counts.", "The d shells of Ba and U are wide enough to take in part of the neighbours' states, so their weight in the filled states can be too high.", "These states are calculated without spin–orbit coupling, which would split Ba 5p, Br 4p and Hg 5d, and could mix or swap the make-up of the band edges.", "The remaining notes are on the crystal's structure and ground state.", "A partly filled 5f shell has several states in r²SCAN, and a calculation can end in one that is up to 0.1 eV per atom above the lowest, with another gap and another ranking of the magnetic orders.", "The ground state's moments on uranium are the spins alone, without the orbital moments that spin–orbit coupling brings. The real moments on uranium, and their order, may be quite different, or they may vanish.", "r²SCAN puts the filled 5f levels of uranium too high and the empty ones too low, so the real gap may be much wider than r²SCAN's, as it was by 1.5 to 2 eV in our tests of three dioxides.", "The ground state's two gaps alone don't show whether spin–orbit coupling has inverted the bands.", "With spin–orbit coupling a gap in r²SCAN+rVV10 is usually too narrow, unless the bands are inverted, so it needn't be nearer the real one than the gap without.", "r²SCAN+rVV10 can choose the wrong magnetic order, or give one to a crystal that really has none."], "caution": "Some of these results are doubtful; see the notes after them.", "values": {"filled_shells": {"Ba 5p": {"electrons_per_atom": 6.0, "centre_eV": -13.12, "lower_mark_eV": -13.7, "upper_mark_eV": -13.1}, "Hg 5d": {"electrons_per_atom": 10.0, "centre_eV": -4.52, "lower_mark_eV": -4.6, "upper_mark_eV": -4.2}, "U 6d": {"electrons_per_atom": 2.2, "centre_eV": null, "lower_mark_eV": null, "upper_mark_eV": -3.0}, "U 5f": {"electrons_per_atom": 2.9, "centre_eV": -1.18, "lower_mark_eV": -2.9, "upper_mark_eV": -0.4}, "Br 4p": {"electrons_per_atom": 5.4, "centre_eV": -3.01, "lower_mark_eV": -4.0, "upper_mark_eV": -2.2}}, "shares_within_0.3_eV_of_the_valence_band_top_percent": {"U 5f": 30, "Br 4p": 21, "U 6d": 1, "the rest": 49}, "shares_within_0.3_eV_of_the_conduction_band_bottom_percent": {"U 5f": 83, "Br 4p": 13, "Ba 5d": 1, "the rest": 3}, "shares_of_the_highest_filled_state_percent": {"Br 4p": 28, "U 5f": 17, "the rest": 55}, "shares_of_the_lowest_empty_state_percent": {"U 5f": 85, "Br 4p": 11, "Ba 5d": 2, "the rest": 2}, "other_spins_edge_below_the_valence_band_top_eV": 0.18, "other_spins_edge_above_the_conduction_band_bottom_eV": 0.88, "top_and_bottom_have_opposite_spins": false}, "structure": {"cell": {"a": 8.046, "c": 13.322}, "sites": [["Ba", "2c", "1/3", "2/3", 0.25], ["Hg", "2b", 0, 0, 0], ["U", "2d", "2/3", "1/3", 0.25], ["Br", "12i", 0.041, 0.4011, 0.6264]], "relaxed_in": "r²SCAN+rVV10", "starting_structure": "a calculated one from the Alexandria database"}, "ground_state": {"method": "r²SCAN+rVV10", "program": "our DFT code", "energy_above_hull_meV_per_atom": 132, "magnetic_order": "ferromagnetic", "kind_of_order_is_decided_in_this_method": false}, "notes_on_the_results": {"notes": ["Part of U 6d lies far down, among the s bands, which pull its lower mark down to −15.3 eV, and can pull its centre too, which comes out at −5.27 eV, so neither is given as a value.", "The highest energy at which Ba 5p holds most of the states is −13.02 eV, and the next band begins 8.35 eV above that.", "The rest of the states lies in shells that aren't named, such as most elements' outer s, or in no orbital, as between the atoms. At the valence-band top it is so large that the named shells are a poor description. Most metals' empty p shells aren't projected on, so their neighbours' counts and shares take in part of that weight.", "The remaining notes are on the crystal's structure and ground state.", "The crystal's relaxation moved far from the starting structure.", "The crystal's strongest bonds, judged by their lengths, formed layers before its relaxation, and now form a three-dimensional network.", "The magnetic order is undecided, since the lowest states are too close to rank with confidence. The spins lie 8.0 Å or more apart and hardly couple, so they would be paramagnetic at all but the lowest temperatures.", "The gap depends on the order: in r²SCAN+rVV10 and on the same k-points, another state, with opposed spins and no net moment, has a gap that is 0.05 eV wider."]}, "run_times": {"this_property": ["Our DFT code, r²SCAN+rVV10 single point with density of states, 2 runs (18 atoms, 75 k-points, 320-point k-mesh for the density of states, spin-polarised): 45 s to 2.0 min each on 16 vCPUs.", "Of these, the runs added for the analysis of the shells (methods run: r²SCAN+rVV10) used 33 vCPU-minutes.", "Of these, the runs added for the analysis of the band edges (methods run: r²SCAN+rVV10) used 12 vCPU-minutes.", "A calculation may also rest on runs that weren't added for it."]}}